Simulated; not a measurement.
{"formula": "CsPrCdSe3", "space_group": "Cmcm", "property": "Bader charges", "method": {"name": "r²SCAN+rVV10, with Bader's analysis of the density", "program": "our DFT code", "known_error": "In our tests on ten compounds of lanthanides with 4f in the core, our DFT code's charge on the lanthanide was 0.03 to 0.08 e higher than VASP's, and no other element's differed by more."}, "notes": ["A Bader charge is not an oxidation state: in a salt it's usually smaller, and in an alloy it also counts how the atoms share the space.", "Our own script averages the atoms' charges, and gives any maximum of the density on a bond between two like atoms of a non-metal or metalloid to those atoms.", "The remaining notes are on the crystal's structure and ground state.", "Pr is calculated as trivalent, with its 4f electrons held in the core, so their moment and levels are left out. Its PAW file is pslibrary's, regenerated with an added f projector that was set by agreement with VASP.", "The gap in r²SCAN+rVV10 is usually too narrow, but the 4f levels that are left out, above all Pr's and Tb's, can really lie inside a wide gap, and make the real one narrower still."], "structure": {"cell": {"a": 4.375, "b": 15.753, "c": 11.423}, "sites": [["Cs", "4c", 0, 0.2575, 0.25], ["Pr", "4a", 0, 0, 0], ["Cd", "4c", 0, 0.5412, 0.25], ["Se", "4c", 0, 0.9394, 0.25], ["Se", "8f", 0, 0.3751, 0.553]], "relaxed_in": "r²SCAN+rVV10", "starting_structure": "a measured one from the Crystallography Open Database"}, "values": {"mean_charges_e": {"Cs": 0.81, "Pr": 1.9, "Cd": 0.65, "Se": -1.12}, "mean_basin_volumes_Å3": {"Cs": 38.6, "Pr": 20.6, "Cd": 20.6, "Se": 39.0}}, "ground_state": {"method": "r²SCAN+rVV10", "program": "our DFT code", "energy_above_hull_meV_per_atom": 0, "magnetic_order_without_4f_moments": "none"}, "run_times": {"this_property": ["Our DFT code, r²SCAN+rVV10 single point with Bader charges (12 atoms, 120 k-points): 43 s on 4 vCPUs (AMD EPYC)."]}}